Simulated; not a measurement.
{"formula": "TiV5Ga2", "space_group": "P-4m2", "property": "orbital make-up of the electronic states", "method": {"name": "r²SCAN, with Löwdin's projections of the states", "program": "our DFT code", "known_error": "In our tests on 61 crystals, our DFT code and VASP agreed within 0.05 eV on a centre and 1 point on a share nine times in ten, but another choice of orbitals often changes a share by 10 to 60% of itself, and typically moves a centre by 0.1 eV, or by 0.3 for an early metal's d and 0.7 for a metal's p."}, "notes": ["Our DFT code projects the states on free atoms' orbitals, made orthogonal by Löwdin's method, and our own script averages over energy, so counts and shares are approximate.", "A shell's centre is the mean energy of the middle 80% of its filled states, over all its element's atoms, and its marks are the means around their 10% and 90% points. Its count includes its share of the bonds, so a formally empty shell has one too.", "Energies are from the Fermi level, and states are counted down to −17 eV. A shell may have gaps between its marks, so its centre is a mean and needn't be a level. Weight in a distant band can pull a mark far out, and the centre too.", "Densities of states are of both spins, and are converged to about 5%, except beside narrow peaks and in dips. Those at the Fermi level are averaged over about 0.1 eV, so beside a steep edge they take in its tail.", "The rest of the states lies in shells that aren't named, such as most elements' outer s, or in no orbital, as between the atoms. Most metals' empty p shells aren't projected on, so their neighbours' counts and shares take in part of that weight.", "The remaining notes are on the crystal's structure and ground state.", "r²SCAN can give a metal moments that are too large, or that the real one lacks, and can choose the wrong order."], "caution": "The crystal's structure or ground state is in some doubt; see the notes after the results.", "values": {"filled_shells": {"Ti 3d": {"electrons_per_atom": 2.9, "centre_eV": -1.63, "lower_mark_eV": -3.9, "upper_mark_eV": -0.3}, "V 3d": {"electrons_per_atom": 3.9, "centre_eV": -1.5, "lower_mark_eV": -3.3, "upper_mark_eV": -0.4}, "Ga 4s": {"electrons_per_atom": 1.2, "centre_eV": -7.23, "lower_mark_eV": -8.3, "upper_mark_eV": -4.5}, "Ga 4p": {"electrons_per_atom": 2.8, "centre_eV": -2.79, "lower_mark_eV": -4.5, "upper_mark_eV": -1.0}}, "states_at_the_fermi_level_per_eV_per_atom": 0.91, "mean_states_per_eV_per_atom_in_ranges_from_the_fermi_level": {"−1.5 to 0 eV": 1.11, "−0.3 to 0 eV": 0.88, "0 to 0.3 eV": 0.77, "0 to 1.5 eV": 0.79}, "shares_at_the_fermi_level_percent": {"V 3d": 69, "Ti 3d": 15, "Ga 4p": 7, "Ga 4s": 1, "the rest": 8}, "states_at_the_fermi_level_per_eV_per_atom_of_its_element": {"Ti 3d": 1.11, "V 3d": 1.0, "Ga 4s": 0.02, "Ga 4p": 0.27}}, "structure": {"cell": {"a": 4.861, "c": 4.882}, "sites": [["Ti", "1a", 0, 0, 0], ["V", "1d", 0, 0, 0.5], ["V", "4k", 0.2482, 0.5, 0.2535], ["Ga", "2g", 0, 0.5, 0.7478]], "relaxed_in": "r²SCAN", "starting_structure": "a calculated one from the Open Quantum Materials Database"}, "ground_state": {"method": "r²SCAN", "program": "our DFT code", "energy_above_hull_meV_per_atom": 44, "magnetic_order": "ferrimagnetic", "kind_of_order_is_decided_in_this_method": false}, "notes_on_the_results": {"notes": ["Within 1.5 eV of the Fermi level the density of states, per eV and atom and averaged over about 0.1 eV, is highest (1.72) at the lower end of that range. Within 1.5 eV of the Fermi level it is lowest (0.63) at +0.30 eV.", "The remaining notes are on the crystal's structure and ground state.", "The magnetic order is undecided, since most of the net moment is that of V spins, alone or in chains or layers, on which the other spins' couplings largely cancel, and no order was obtained that differs only in that these alternate.", "In its magnetic order, a distortion strains the crystal by up to 0.8% and shifts atoms by up to 0.05 Å, which is averaged out in the structure that is given."]}, "run_times": {"this_property": ["Our DFT code, r²SCAN single point with density of states (8 atoms, 7×7×7 k-mesh, 14×14×14 k-mesh for the density of states, spin-polarised): 95 s on 16 vCPUs (AMD EPYC)."]}}